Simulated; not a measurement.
{"formula": "Sr6Sb2ON", "space_group": "Fm-3m", "property": "optical response and colour of a metal", "method": {"name": "r²SCAN+rVV10", "program": "dft", "known_error": "In our tests on 21 metals, its reflectance near 633 nm missed the measured one by 4 percentage points in the median, but by 19 to 28 in copper, TiN and AuAl₂, and in an earlier test by 38 in VN."}, "notes": ["The spectrum is that of independent particles, without local fields or spin–orbit coupling. The free electrons' damping isn't calculated, but taken as 0.1 eV. The transitions between bands are smeared by 0.1 eV, and their lifetimes, which would smooth peaks and dips, are left out.", "A reflectance is a flat surface's at normal incidence, and the colour is that of its mirror reflection in daylight. They and ε are means over polarisations. The film is free-standing and has that mean ε, and the sunlight is AM1.5G. The sphere is far smaller than the wavelength, and a value for a range is a mean over photon energy. The dip is the lowest clear local minimum from 390 to 750 nm, and its place is only rough.", "The lowest plasmon is taken as the first energy at which ε₁ rises through zero with an ε₂ under 2, or under 5 if that zero is sharp. The strongest peak of energy loss can lie far higher. Over 8 eV ε₁ often grazes zero, so the plasmon can be many eV wide, and another zero could have counted. Its energy hasn't been tested against measurement."], "structure": {"cell": {"a": 10.231}, "sites": [["Sr", "24e", 0.2517, 0, 0], ["Sb", "8c", 0.25, 0.25, 0.25], ["O", "4a", 0, 0, 0], ["N", "4b", 0.5, 0.5, 0.5]], "relaxed_in": "r²SCAN+rVV10", "starting_structure": "a calculated one from the Alexandria database"}, "values": {"unscreened_plasma_energy_of_free_electrons_eV": 2.68, "lowest_plasmon_eV": 8.9, "interband_onset_eV": null, "reflectance_percent": {"450 nm": 29, "550 nm": 21, "633 nm": 13, "650 nm": 12}, "permittivity_at_633_nm": {"ε1": 4.6, "ε2": 0.46}, "dip_in_reflectance": {"wavelength_nm": 690, "reflectance_percent": 9}, "interband_ε2": {"0.5 eV": 13, "0.75 eV": 5.7, "1 eV": 2.2, "1.25 eV": 3.7, "1.5 eV": 3.3, "2 eV": 0.31, "3 eV": 6.8, "5 eV": 6.0}, "colour_CIELAB": {"L*": 52, "a*": -5, "b*": -14, "C*": 15}, "sunlight_absorbed_by_an_opaque_piece_percent": 73, "daylight_through_a_10_nm_film_percent": 81, "absorption_of_a_small_sphere_in_water_um2_per_um3": {"400 to 700 nm": 4.6, "700 to 1350 nm": 14}, "mean_interband_ε2_from_800_to_2500_nm": 4.9}, "ground_state": {"method": "r²SCAN+rVV10", "program": "dft", "energy_above_hull_meV_per_atom": 35, "magnetic_order": "none"}, "notes_on_the_results": {"notes": ["The mean ε₁ first rises through zero at 1.06 eV, but with an ε₂ of 2.8 that is too damped to count as a plasmon. With such a loss a zero counts only if its width is under a fifth of its energy, and this one's width is 0.25 eV, which depends on the assumed damping. The lowest zero that is sharp, or has little loss, is the plasmon at 8.90 eV.", "Up to 8 eV, the mean ε₂ of the transitions between bands has 5 peaks, of which the lowest in energy and the most prominent are 13 at 0.5 eV, 3.7 at 1.3 eV, 11 at 4.4 eV and 6.2 at 5.6 eV. It is already over 1 at 0.3 eV, the lowest energy that is looked at, so no onset is given. But it falls under 1 higher up. Counting only energies below 5 eV, it stays there longest from 1.81 eV, and that stretch ends at 2.28 eV. A clear window, in which it stays under 1 just above the plasmon, is looked for only where the plasmon lies under 5 eV.", "Between 0.5 and 5 eV, a small sphere of it in water absorbs with its most prominent peak at 0.96 eV, where its cross-section for each volume is 30 μm² per μm³ and ε is −2.7 + 3.2i. By 5 eV that cross-section has risen further, to 89. The sphere's plasmon needs ε₁ near −3.5 and a small ε₂."]}, "run_times": {"this_property": ["r²SCAN+rVV10 single point with independent-particle optics (10 atoms, 6×6×6 k-mesh, 159 bands, k·p interpolation between the k-points): 55 s on 4 vCPUs (AMD EPYC)."]}}